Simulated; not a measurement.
{"material": "Ru(0001) on LiTaO₃(11−20) (lithium niobate structure)", "family": "metal films on oxides and halides", "design": {"metal": "Ru(0001)", "substrate": "LiTaO3(11-20)"}, "interface": "Ru(0001) on LiTaO₃(11−20) (lithium niobate structure)", "metal_structure": "hcp", "model": "A clean film on a clean face, at 0 K. It is strained to a common cell with at least six of its atoms to a layer, and never to a smaller one or a multiple of that, even where the two lattices match, so it usually meets the face at many different sites. The work of adhesion is the work to part them, or twice the metal's surface energy if that is less. The contact angle follows from it by the Young–Dupré equation.", "method": "r²SCAN+rVV10 with PAW, in the DFT code. The learned potential PET-MAD searched for the face's reconstruction and the film's placing, and DFT relaxed the lowest that it found, with the ceramic's lower half held and the film's outer layers rigid. There is no dipole correction. The search had left different reconstructions on the slab's top and its underside, and the film was laid on each. The first is the top's, and the second is the underside's, copied to the top. The work is counted from the more stable interface, which is the first, to the lower of the two bare slabs and of the two free films. The structures, the distances and the work before the sides relax are that interface's. The ceramic's surface energy is that of a slab with the lower of those two reconstructions on both sides, by r²SCAN+rVV10, with its own PAW datasets and a smooth cutoff centred on 540 eV. The metal's surface energy is for the film's own strain, by r²SCAN+rVV10, with its own PAW datasets and a smooth cutoff centred on 450 eV. The crystal was strained in the plane as the film is, and its planes' spacing was relaxed. A slab of eight such planes, with one cell in the plane and so no room to reconstruct, was relaxed, and counted from that crystal. With no strain that method gives 3.24 J/m², against 3.24 at 450 eV in the DFT code. Each material's crystal and the ceramic's surface energy were calculated once beforehand, and aren't among this design's timed runs. The crystals are from the DFT code.", "check_against_measurements": {"summary": "The work of adhesion was compared with published wetting, mostly read at second hand (Harding 1970, Ogino 1973, Li 1992, Gladkikh 2015, and others). Nearly all is of liquid drops, whose works were divided by 0.78, the median ratio of the liquids' measured tensions to the calculated surface energies. On 46 pairs, changes were 0.73 J/m² off, against 0.84 for predicting none, but changes of substrate alone were no better than predicting none, and Fe, Co and Ni on silica came out about 1 J/m² too low. So the least change is supported only for a change of metal. A single contact angle, fitted to all pairs, does better, at 0.60. Pairs that reacted in the laboratory were left out, though some are allowed here, such as Ti on MgO. The angle was not scored, and the height and the barrier are unchecked. Three pairs that were found later, on Y₂O₃ and BaTiO₃, were missed by 0.4 to 0.6 J/m², and leave those figures nearly as they are. Only 16 of the listed crystals were compared, so the rest are unchecked, as are films of Sb, Bi and compounds.", "properties": {"work of adhesion": {"bar": "missed, with an error in a change of 0.73 J/m² where at most 0.45 was allowed, and 73% of signs right where 80% were needed", "least_change_taken_as_resolved": "0.8 J/m²"}}, "failed": {"a work of adhesion's change between two substrates": "an error in a change of 0.68 J/m², against a bar of 0.45 and 0.60 for predicting no change"}}, "warnings": ["There is no Hubbard U, and no spin unless the metal is a magnet, so electrons that pass to the oxide's cations are poorly described."], "caution": "Some of these results are doubtful; see the notes after them.", "work_of_adhesion_J_per_m2": 1.54, "work_to_part_J_per_m2": 1.54, "work_to_part_before_sides_relax_J_per_m2": 2.81, "work_to_part_by_PET_MAD_J_per_m2": null, "given_back_as_sides_relax_J_per_m2": null, "contact_angle_degrees": 121, "metal_surface_energy_J_per_m2": 3.23, "ceramic_surface_energy_mean_of_both_faces_J_per_m2": 1.48, "first_layer_above_highest_ceramic_atom_angstrom": 1.66, "first_layer_to_nearest_ceramic_atom": {"Ru–O": {"least_angstrom": 2.01, "mean_angstrom": 2.44, "film_atoms": 18, "film_atoms_near_the_least": 11, "near_means_within_angstrom": 0.35}, "Ru–Li": {"least_angstrom": 2.94, "mean_angstrom": 3.36, "film_atoms": 18, "film_atoms_near_the_least": 8, "near_means_within_angstrom": 0.35}, "Ru–Ta": {"least_angstrom": 2.6, "mean_angstrom": 3.25, "film_atoms": 18, "film_atoms_near_the_least": 5, "near_means_within_angstrom": 0.35}}, "in_the_top_angstrom_of_a_cell_of_the_bare_face": "3 O, 2 Li and 1 Ta, for the reconstruction under the film", "area_angstrom2": 121.9, "film_principal_strains": [0.0678, 0.0083], "angle_as_laid_between_film_shortest_in_plane_bond_and_face_shortest_repeat_degrees": 0.0, "k_mesh": [5, 1, 1], "electron_barrier_with_HSE06_edges_eV": 1.66, "ceramic_HSE06_gap_on_its_mesh_eV": 5.5, "barrier_range_over_the_middle_atoms_eV": 1.14, "barrier_definition": "The bulk's HSE06 conduction edge, lined up on the electrostatic potential at the slab's middle atoms, less the slab's r²SCAN+rVV10 Fermi level. The range is the span of those atoms' line-ups. That span is between single sites of a thin, relaxed slab, and isn't the mean's error. In 173 test designs the innermost atoms alone moved the mean by at most about 0.25 eV.", "crystals": ["LiTaO₃ is indexed in R3c, with a = 5.116 Å, c = 13.763 Å, as DFT relaxed it. It started from the Crystallography Open Database's entry 2101846, which PET-MAD relaxed first."], "structure_relaxed_by_PET_MAD": {"cell_angstrom": [[0.481, 5.435, 0.0], [-22.438, 0.0, 0.0], [0.0, 0.0, 29.493]], "elements": ["O", "O", "O", "O", "O", "O", "O", "O", "O", "Li", "Li", "Li", "Li", "Li", "Li", "Ta", "Ta", "Ta", "Ta", "Ta", "Ta", "O", "O", "O", "O", "O", "O", "O", "O", "O", "O", "O", "O", "O", "O", "O", "O", "O", "O", "Li", "Li", "Li", "Li", "Li", "Li", "Ta", "Ta", "Ta", "Ta", "Ta", "Ta", "O", "O", "O", "O", "O", "O", "O", "O", "O", "O", "O", "O", "O", "O", "O", "O", "O", "O", "Li", "Li", "Li", "Li", "Li", "Li", "Ta", "Ta", "Ta", "Ta", "Ta", "Ta", "O", "O", "O", "O", "O", "O", "O", "O", "O", "O", "O", "O", "O", "O", "O", "O", "O", "O", "Li", "Li", "Li", "Li", "Li", "Li", "Ta", "Ta", "Ta", "Ta", "Ta", "Ta", "O", "O", "O", "O", "O", "O", "O", "O", "O", "Ru", "Ru", "Ru", "Ru", "Ru", "Ru", "Ru", "Ru", "Ru", "Ru", "Ru", "Ru", "Ru", "Ru", "Ru", "Ru", "Ru", "Ru", "Ru", "Ru", "Ru", "Ru", "Ru", "Ru", "Ru", "Ru", "Ru", "Ru", "Ru", "Ru", "Ru", "Ru", "Ru", "Ru", "Ru", "Ru", "Ru", "Ru", "Ru", "Ru", "Ru", "Ru", "Ru", "Ru", "Ru", "Ru", "Ru", "Ru", "Ru", "Ru", "Ru", "Ru", "Ru", "Ru", "Ru", "Ru", "Ru", "Ru", "Ru", "Ru", "Ru", "Ru", "Ru", "Ru", "Ru", "Ru", "Ru", "Ru", "Ru", "Ru", "Ru", "Ru"], "positions_angstrom": [[-5.466, 0.146, 5.868], [-12.945, 0.146, 5.868], [-20.424, 0.146, 5.868], [-0.092, 4.885, 6.548], [-7.571, 4.885, 6.548], [-15.05, 4.885, 6.548], [-7.205, 2.365, 6.185], [-14.685, 2.365, 6.185], [-22.164, 2.365, 6.185], [-21.18, 3.917, 5.5], [-6.221, 3.917, 5.5], [-13.7, 3.917, 5.5], [-3.553, 5.169, 7.16], [-11.033, 5.169, 7.16], [-18.512, 5.169, 7.16], [-0.966, 3.341, 7.436], [-8.445, 3.341, 7.436], [-15.924, 3.341, 7.436], [-6.665, 0.72, 7.097], [-14.144, 0.72, 7.097], [-21.624, 0.72, 7.097], [-2.742, 3.482, 7.128], [-10.221, 3.482, 7.128], [-17.7, 3.482, 7.128], [-5.316, 4.712, 8.332], [-12.796, 4.712, 8.332], [-20.275, 4.712, 8.332], [-0.912, 1.531, 8.319], [-8.391, 1.531, 8.319], [-15.87, 1.531, 8.319], [-0.644, 4.174, 9.078], [-8.123, 4.174, 9.078], [-15.602, 4.174, 9.078], [-5.748, 1.802, 8.541], [-13.227, 1.802, 8.541], [-20.706, 1.802, 8.541], [-3.409, 0.478, 9.152], [-10.888, 0.478, 9.152], [-18.368, 0.478, 9.152], [-4.297, 3.025, 8.436], [-11.776, 3.025, 8.436], [-19.255, 3.025, 8.436], [-22.118, 2.681, 9.97], [-7.16, 2.681, 9.97], [-14.639, 2.681, 9.97], [-5.335, 0.293, 9.916], [-12.814, 0.293, 9.916], [-20.294, 0.293, 9.916], [-1.669, 0.529, 9.919], [-9.148, 0.529, 9.919], [-16.628, 0.529, 9.919], [-7.137, 0.518, 10.551], [-14.617, 0.518, 10.551], [-22.096, 0.518, 10.551], [-1.796, 2.178, 10.812], [-9.275, 2.178, 10.812], [-16.754, 2.178, 10.812], [-4.408, 4.137, 10.868], [-11.952, 4.095, 10.823], [-19.418, 4.121, 10.86], [-4.652, 1.43, 11.456], [-12.132, 1.393, 11.468], [-19.646, 1.413, 11.499], [-1.521, 4.945, 11.575], [-9.025, 4.943, 11.534], [-16.515, 4.932, 11.534], [-6.883, 3.213, 11.828], [-14.388, 3.188, 11.83], [-21.851, 3.201, 11.882], [-22.026, 5.478, 12.398], [-7.155, 5.479, 12.453], [-14.573, 5.477, 12.414], [-3.235, 5.385, 12.433], [-10.644, 5.41, 12.453], [-18.099, 5.43, 12.486], [-1.362, 3.137, 12.466], [-8.839, 3.124, 12.493], [-16.285, 3.126, 12.483], [-5.082, 3.02, 12.377], [-12.542, 2.99, 12.377], [-19.988, 3.036, 12.392], [-3.153, 3.308, 13.079], [-10.673, 3.291, 13.056], [-18.138, 3.322, 13.079], [-5.342, 4.937, 13.293], [-12.833, 4.909, 13.248], [-20.349, 4.94, 13.377], [-1.002, 1.542, 13.519], [-8.425, 1.554, 13.45], [-15.945, 1.506, 13.471], [-0.697, 4.203, 14.137], [-8.203, 4.306, 14.048], [-15.7, 4.25, 14.043], [-5.43, 2.219, 14.117], [-13.0, 2.163, 14.087], [-20.375, 2.292, 14.18], [-3.398, 0.507, 14.39], [-10.904, 0.541, 14.421], [-18.39, 0.504, 14.433], [-3.545, 2.758, 14.923], [-10.978, 2.692, 14.889], [-18.36, 2.979, 15.008], [-22.056, 2.849, 15.06], [-7.414, 2.693, 14.939], [-14.779, 2.733, 14.921], [-5.339, 0.313, 14.874], [-12.798, 0.233, 14.848], [-20.298, 0.43, 14.892], [-1.592, 0.4, 15.07], [-9.118, 0.407, 15.246], [-16.571, 0.429, 15.168], [-7.122, 0.665, 15.589], [-14.599, 0.484, 15.589], [-22.087, 0.874, 15.655], [-2.16, 2.062, 16.12], [-9.307, 2.29, 15.685], [-16.718, 2.272, 15.759], [-4.448, 4.162, 15.79], [-11.942, 4.064, 15.718], [-19.461, 4.336, 16.008], [-41.538, 5.643, 17.716], [-36.672, 5.497, 17.671], [-38.97, 7.048, 17.667], [-41.48, 8.462, 17.7], [-31.656, 5.071, 17.676], [-34.041, 6.642, 17.765], [-36.339, 8.142, 17.823], [-39.14, 4.255, 17.67], [-26.723, 4.731, 17.734], [-29.078, 6.282, 17.702], [-31.424, 7.814, 17.682], [-34.319, 3.934, 17.714], [-21.858, 4.488, 17.744], [-24.154, 6.023, 17.632], [-26.645, 7.488, 17.751], [-29.326, 3.566, 17.79], [-21.456, 7.14, 17.722], [-24.209, 3.393, 17.624], [-39.917, 5.643, 19.708], [-35.056, 5.334, 19.743], [-37.437, 6.84, 19.753], [-39.821, 8.354, 19.743], [-30.078, 5.031, 19.759], [-32.386, 6.529, 19.738], [-34.729, 8.067, 19.775], [-37.6, 4.159, 19.744], [-25.06, 4.73, 19.71], [-27.464, 6.215, 19.748], [-29.85, 7.729, 19.74], [-32.695, 3.803, 19.738], [-42.623, 4.406, 19.769], [-22.578, 5.922, 19.754], [-24.891, 7.474, 19.754], [-27.708, 3.506, 19.788], [-42.289, 7.123, 19.726], [-22.735, 3.194, 19.728], [-41.63, 5.713, 21.865], [-36.67, 5.411, 21.865], [-39.03, 6.92, 21.865], [-41.389, 8.43, 21.865], [-31.711, 5.109, 21.865], [-34.07, 6.618, 21.865], [-36.429, 8.128, 21.865], [-39.27, 4.203, 21.865], [-26.751, 4.807, 21.865], [-29.111, 6.317, 21.865], [-31.47, 7.826, 21.865], [-34.311, 3.901, 21.865], [-21.792, 4.505, 21.865], [-24.151, 6.015, 21.865], [-26.51, 7.524, 21.865], [-29.351, 3.599, 21.865], [-21.551, 7.222, 21.865], [-24.392, 3.297, 21.865], [-39.976, 5.612, 23.992], [-35.017, 5.31, 23.992], [-37.376, 6.82, 23.992], [-39.736, 8.33, 23.992], [-30.058, 5.008, 23.992], [-32.417, 6.518, 23.992], [-34.776, 8.028, 23.992], [-37.617, 4.102, 23.992], [-25.098, 4.706, 23.992], [-27.457, 6.216, 23.992], [-29.817, 7.726, 23.992], [-32.658, 3.8, 23.992], [-42.576, 4.404, 23.992], [-22.498, 5.914, 23.992], [-24.857, 7.424, 23.992], [-27.698, 3.498, 23.992], [-42.336, 7.122, 23.992], [-22.739, 3.197, 23.992]]}, "structure_relaxed_by_DFT": {"cell_angstrom": [[0.481, 5.435, 0.0], [-22.438, 0.0, 0.0], [0.0, 0.0, 29.493]], "elements": ["O", "O", "O", "O", "O", "O", "O", "O", "O", "Li", "Li", "Li", "Li", "Li", "Li", "Ta", "Ta", "Ta", "Ta", "Ta", "Ta", "O", "O", "O", "O", "O", "O", "O", "O", "O", "O", "O", "O", "O", "O", "O", "O", "O", "O", "Li", "Li", "Li", "Li", "Li", "Li", "Ta", "Ta", "Ta", "Ta", "Ta", "Ta", "O", "O", "O", "O", "O", "O", "O", "O", "O", "O", "O", "O", "O", "O", "O", "O", "O", "O", "Li", "Li", "Li", "Li", "Li", "Li", "Ta", "Ta", "Ta", "Ta", "Ta", "Ta", "O", "O", "O", "O", "O", "O", "O", "O", "O", "O", "O", "O", "O", "O", "O", "O", "O", "O", "Li", "Li", "Li", "Li", "Li", "Li", "Ta", "Ta", "Ta", "Ta", "Ta", "Ta", "O", "O", "O", "O", "O", "O", "O", "O", "O", "Ru", "Ru", "Ru", "Ru", "Ru", "Ru", "Ru", "Ru", "Ru", "Ru", "Ru", "Ru", "Ru", "Ru", "Ru", "Ru", "Ru", "Ru", "Ru", "Ru", "Ru", "Ru", "Ru", "Ru", "Ru", "Ru", "Ru", "Ru", "Ru", "Ru", "Ru", "Ru", "Ru", "Ru", "Ru", "Ru", "Ru", "Ru", "Ru", "Ru", "Ru", "Ru", "Ru", "Ru", "Ru", "Ru", "Ru", "Ru", "Ru", "Ru", "Ru", "Ru", "Ru", "Ru", "Ru", "Ru", "Ru", "Ru", "Ru", "Ru", "Ru", "Ru", "Ru", "Ru", "Ru", "Ru", "Ru", "Ru", "Ru", "Ru", "Ru", "Ru"], "positions_angstrom": [[-5.466, 0.146, 5.868], [-12.945, 0.146, 5.868], [-20.424, 0.146, 5.868], [-0.092, 4.885, 6.548], [-7.571, 4.885, 6.548], [-15.05, 4.885, 6.548], [-7.205, 2.365, 6.185], [-14.685, 2.365, 6.185], [-22.164, 2.365, 6.185], [-21.18, 3.917, 5.5], [-6.221, 3.917, 5.5], [-13.7, 3.917, 5.5], [-3.553, 5.169, 7.16], [-11.033, 5.169, 7.16], [-18.512, 5.169, 7.16], [-0.966, 3.341, 7.436], [-8.445, 3.341, 7.436], [-15.924, 3.341, 7.436], [-6.665, 0.72, 7.097], [-14.144, 0.72, 7.097], [-21.624, 0.72, 7.097], [-2.742, 3.482, 7.128], [-10.221, 3.482, 7.128], [-17.7, 3.482, 7.128], [-5.316, 4.712, 8.332], [-12.796, 4.712, 8.332], [-20.275, 4.712, 8.332], [-0.912, 1.531, 8.319], [-8.391, 1.531, 8.319], [-15.87, 1.531, 8.319], [-0.644, 4.174, 9.078], [-8.123, 4.174, 9.078], [-15.602, 4.174, 9.078], [-5.748, 1.802, 8.541], [-13.227, 1.802, 8.541], [-20.706, 1.802, 8.541], [-3.409, 0.478, 9.152], [-10.888, 0.478, 9.152], [-18.368, 0.478, 9.152], [-4.297, 3.025, 8.436], [-11.776, 3.025, 8.436], [-19.255, 3.025, 8.436], [-22.118, 2.681, 9.97], [-7.16, 2.681, 9.97], [-14.639, 2.681, 9.97], [-5.335, 0.293, 9.916], [-12.814, 0.293, 9.916], [-20.294, 0.293, 9.916], [-1.669, 0.529, 9.919], [-9.148, 0.529, 9.919], [-16.628, 0.529, 9.919], [-7.137, 0.518, 10.551], [-14.617, 0.518, 10.551], [-22.096, 0.518, 10.551], [-1.796, 2.178, 10.812], [-9.275, 2.178, 10.812], [-16.754, 2.178, 10.812], [-4.402, 4.122, 10.838], [-11.941, 4.124, 10.835], [-19.416, 4.108, 10.822], [-4.647, 1.416, 11.44], [-12.173, 1.441, 11.428], [-19.648, 1.412, 11.481], [-1.53, 4.954, 11.562], [-9.033, 4.953, 11.526], [-16.549, 4.955, 11.529], [-6.874, 3.219, 11.786], [-14.407, 3.233, 11.826], [-21.852, 3.218, 11.838], [-22.018, 5.465, 12.416], [-7.15, 5.464, 12.455], [-14.447, 5.531, 12.47], [-3.258, 5.371, 12.428], [-10.721, 5.431, 12.444], [-18.126, 5.452, 12.496], [-1.361, 3.144, 12.458], [-8.84, 3.123, 12.489], [-16.284, 3.176, 12.451], [-5.095, 3.015, 12.361], [-12.553, 3.026, 12.433], [-20.0, 3.043, 12.382], [-3.153, 3.294, 13.055], [-10.66, 3.247, 13.052], [-18.147, 3.328, 13.057], [-5.341, 4.893, 13.275], [-12.799, 4.87, 13.328], [-20.314, 4.934, 13.338], [-0.96, 1.553, 13.508], [-8.367, 1.554, 13.391], [-15.916, 1.561, 13.475], [-0.675, 4.209, 14.077], [-8.166, 4.281, 14.022], [-15.73, 4.289, 14.03], [-5.425, 2.176, 14.084], [-13.0, 2.096, 14.049], [-20.428, 2.282, 14.136], [-3.411, 0.45, 14.353], [-10.882, 0.51, 14.358], [-18.383, 0.614, 14.409], [-3.56, 2.749, 14.866], [-10.955, 2.577, 14.846], [-18.351, 2.909, 14.944], [-22.182, 2.746, 14.94], [-7.438, 2.622, 14.864], [-14.735, 2.731, 14.783], [-5.351, 0.284, 14.861], [-12.722, 0.197, 15.011], [-20.286, 0.426, 14.867], [-1.611, 0.396, 15.034], [-9.139, 0.367, 15.223], [-16.546, 0.494, 15.113], [-7.129, 0.647, 15.564], [-14.612, 0.46, 15.554], [-22.075, 0.814, 15.632], [-2.136, 2.08, 16.0], [-9.27, 2.238, 15.649], [-16.679, 2.345, 15.804], [-4.492, 4.113, 15.781], [-11.894, 3.932, 15.664], [-19.379, 4.306, 15.931], [-41.543, 5.607, 17.658], [-36.62, 5.448, 17.626], [-38.908, 6.957, 17.653], [-41.403, 8.486, 17.664], [-31.647, 5.047, 17.648], [-34.035, 6.607, 17.669], [-36.324, 8.089, 17.732], [-39.178, 4.164, 17.583], [-26.676, 4.76, 17.693], [-29.035, 6.292, 17.667], [-31.401, 7.801, 17.652], [-34.239, 3.899, 17.671], [-21.82, 4.487, 17.68], [-24.092, 6.052, 17.586], [-26.569, 7.551, 17.672], [-29.315, 3.584, 17.718], [-21.465, 7.116, 17.669], [-24.226, 3.317, 17.627], [-39.911, 5.601, 19.64], [-34.991, 5.327, 19.682], [-37.358, 6.813, 19.684], [-39.741, 8.34, 19.694], [-30.039, 5.024, 19.691], [-32.393, 6.515, 19.683], [-34.731, 8.035, 19.693], [-37.604, 4.117, 19.657], [-25.025, 4.739, 19.648], [-27.408, 6.235, 19.675], [-29.8, 7.729, 19.673], [-32.641, 3.8, 19.697], [-42.573, 4.403, 19.704], [-22.507, 5.907, 19.687], [-24.85, 7.467, 19.699], [-27.672, 3.516, 19.706], [-42.266, 7.11, 19.648], [-22.691, 3.191, 19.657], [-41.59, 5.71, 21.746], [-36.631, 5.408, 21.746], [-38.99, 6.918, 21.746], [-41.35, 8.427, 21.746], [-31.671, 5.106, 21.746], [-34.031, 6.616, 21.746], [-36.39, 8.125, 21.746], [-39.231, 4.2, 21.746], [-26.712, 4.804, 21.746], [-29.071, 6.314, 21.746], [-31.43, 7.823, 21.746], [-34.271, 3.898, 21.746], [-21.752, 4.502, 21.746], [-24.112, 6.012, 21.746], [-26.471, 7.521, 21.746], [-29.312, 3.596, 21.746], [-21.512, 7.22, 21.746], [-24.352, 3.294, 21.746], [-39.937, 5.609, 23.874], [-34.978, 5.307, 23.874], [-37.337, 6.817, 23.874], [-39.696, 8.327, 23.874], [-30.018, 5.005, 23.874], [-32.377, 6.515, 23.874], [-34.737, 8.025, 23.874], [-37.578, 4.1, 23.874], [-25.059, 4.703, 23.874], [-27.418, 6.213, 23.874], [-29.777, 7.723, 23.874], [-32.618, 3.798, 23.874], [-42.537, 4.401, 23.874], [-22.459, 5.911, 23.874], [-24.818, 7.421, 23.874], [-27.659, 3.496, 23.874], [-42.296, 7.119, 23.874], [-22.699, 3.194, 23.874]]}, "notes_on_the_results": {"warnings": ["The film lies on a reconstruction that, when bare, is 0.21 J/m² above the other. The work to part assumes that the face has time to rebuild as it's bared, and would be 1.75 J/m² if it hadn't. A film that is laid cold may stay on the lower reconstruction, where it takes 1.28 J/m² to part.", "The face's reconstructions come from short searches, so the film or the bare face may prefer yet another.", "To fit the cell, the film's area is enlarged by over 5%. The metal's surface energy is that strained film's. The comparison with measurements used unstrained ones, so it doesn't test this one.", "The work to part, the contact angle and any cap on the work of adhesion are the strained film's too. A thick film or a drop would shed the strain, and its values would need a less strained cell."], "why_null": "work_to_part_by_PET_MAD_J_per_m2 and given_back_as_sides_relax_J_per_m2 weren't calculated for the slabs that give the work to part."}, "run_times": ["search of a film's placings with PET-MAD (192 atoms): 226 s on 16 vCPUs (AMD EPYC).", "r²SCAN+rVV10 relaxation of a slab, 5 runs (72 to 192 atoms): 45 to 1,279 s each on 16 vCPUs (AMD EPYC).", "r²SCAN+rVV10 single point of a bare slab, 2 runs (120 atoms): 61 to 105 s each on 16 vCPUs (Intel Xeon).", "r²SCAN+rVV10 single point of a bare film in the DFT code, 2 runs (72 atoms): 41 to 88 s each on 16 vCPUs (AMD EPYC, Intel Xeon).", "r²SCAN+rVV10 single point of a joined cell, 2 runs (192 atoms): 262 to 312 s each on 16 vCPUs (Intel Xeon).", "r²SCAN+rVV10 single point of a crystal (10 atoms): 14 s on 16 vCPUs (Intel Xeon).", "HSE06 single point of a crystal (10 atoms): 11 s on 16 vCPUs (AMD EPYC).", "search of a film's placings with PET-MAD (192 atoms): 453 s on 16 vCPUs (AMD EPYC).", "r²SCAN+rVV10 relaxation of a joined cell (192 atoms): 3,724 s on 16 vCPUs (Intel Xeon).", "r²SCAN+rVV10 relaxation of a bare slab, 2 runs (120 atoms): 497 to 1,557 s each on 16 vCPUs (Intel Xeon).", "r²SCAN+rVV10 relaxation of a bare film in the DFT code, 2 runs (72 atoms): 239 to 1,062 s each on 16 vCPUs (Intel Xeon).", "r²SCAN+rVV10 relaxation of a metal's crystal and slab, 2 runs (8 atoms): 19 to 35 s each on 16 vCPUs (AMD EPYC)."]}